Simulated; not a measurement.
{"formula": "ZnCr2S4", "space_group": "Fd-3m", "property": "the elastic constants, and the bulk, shear and Young's moduli", "method": {"name": "small strains, starting from the crystal as relaxed in PBE+U (U = 2.8 eV on Cr)", "program": "our DFT code", "run_in": "PBE+U", "as_run": ["Our DFT code strained the relaxed crystal, in PBE+U."], "in_general": "The cell is strained slightly along each independent direction, its atoms are relaxed, and the elastic constants are read from the stresses, in the ground state's own method and magnetic order. The moduli are Hill's means for a dense polycrystal at 0 K. They say how a perfect crystal gives at first, and nothing of when it yields or breaks. Our DFT code, VASP or ABINIT gives the forces and stresses, and our own scripts fit the constants to them. Outside our DFT code they also relax the atoms, and they correct VASP's stress for its cutoff."}, "notes": ["Our DFT code strained the relaxed crystal, in PBE+U."], "structure": {"origin_choice": 2, "cell": {"a": 10.108}, "sites": [["Zn", "8a", 0.125, 0.125, 0.125], ["Cr", "16d", 0.5, 0.5, 0.5], ["S", "32e", 0.2598, 0.2598, 0.2598]], "relaxed_in": "PBE+U (U = 2.8 eV on Cr)", "starting_structure": "a measured one from the Crystallography Open Database"}, "values": {"bulk_modulus_in_GPa": 83, "shear_modulus_in_GPa": 41, "Young's_modulus_in_GPa": 106}, "notes_on_the_results": {"notes": ["Elastic constants in GPa (atoms relaxed under strains of about 1%): C₁₁ = 127, C₁₂ = 61.6, C₄₄ = 47.6.", "A polycrystal, by Hill's mean: bulk modulus 83.4 GPa, shear modulus 41.0 GPa, Young's modulus 106 GPa, Poisson's ratio 0.29."]}, "run_times": {"this_calculation": ["Our DFT code, PBE+U relaxation in a fixed cell for the elastic constants, 2 runs (14 atoms, 4×4×4 k-mesh, spin-polarised, 4 steps): 15 to 24 s each on 16 vCPUs (AMD EPYC).", "Our DFT code, PBE+U relaxation in a fixed cell for the elastic constants (14 atoms, 4×4×4 k-mesh, spin-polarised, 1 step): 7 s on 4 vCPUs (AMD EPYC).", "Together these used 11 vCPU-minutes."]}}